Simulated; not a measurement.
{"formula": "YbBe2AsP", "space_group": "P3m1", "property": "band gap", "method": {"name": "HSE06, without phonons or spin–orbit coupling, but for the values that name the coupling", "program": "dft", "known_error": "In our tests on two compounds of divalent ytterbium, HSE06's gap without spin–orbit coupling was 0.3 and 0.85 eV narrower than the measured one."}, "notes": ["The change that spin–orbit coupling makes to the gap is from HSE06 made self-consistent with it.", "HSE06 puts ytterbium's filled 4f levels too high, so a gap that starts from them is too narrow, and far too narrow with the coupling.", "The remaining notes are on the crystal's structure and ground state.", "r²SCAN binds trivalent Yb too weakly, by about 0.6 eV for each Yb atom beyond its usual error, and divalent YbCl₂ by 0.4, in our tests against measurement."], "caution": "The crystal's structure or ground state is in some doubt; see the notes after the results.", "structure": {"cell": {"a": 3.799, "c": 6.527}, "sites": [["Yb", "1a", 0, 0, 0], ["Be", "1b", "1/3", "2/3", 0.3567], ["Be", "1c", "2/3", "1/3", 0.6129], ["As", "1b", "1/3", "2/3", 0.7142], ["P", "1c", "2/3", "1/3", 0.2712]], "relaxed_in": "r²SCAN", "starting_structure": "a calculated one from the Open Quantum Materials Database"}, "values": {"band_gap_eV": 0.62, "gap_type": "indirect", "valence_top_at": "Γ", "conduction_bottom_at": "M", "least_direct_gap_eV": 1.37, "least_direct_gap_at": "L", "band_gap_with_spin_orbit_eV": 0.44, "least_direct_gap_with_spin_orbit_eV": 0.89}, "ground_state": {"method": "r²SCAN", "program": "dft", "energy_above_hull_meV_per_atom": 5, "band_gap_eV": 0.0, "band_gap_with_spin_orbit_eV": 0.0, "magnetic_order": "none"}, "notes_on_the_results": {"notes": ["The structure was relaxed as a metal's, since r²SCAN leaves it no gap.", "The remaining notes are on the crystal's structure and ground state.", "r²SCAN puts ytterbium's filled 4f states too high, which often closes a gap. In that functional the crystal's electrons nearly fill whole bands, so the real one may well be a semiconductor.", "Spin–orbit coupling takes the ground state's density of states at the Fermi level from 0.24 to 1.53 per eV per atom. So large a change may come from a sharp peak, and is then unreliable."]}, "run_times": {"this_property": ["HSE06 single point with band energies (5 atoms, 196 k-points, bands at 5 k-points): 44 s on 16 vCPUs (Intel Xeon).", "HSE06+SOC single point with band energies, 5 runs (5 atoms, 196 k-points): from 75 s (bands at 2 k-points) to 4.9 min (bands at 15 k-points) on 16 vCPUs, summing to 18 min.", "Together these used 4.9 vCPU-hours."]}}